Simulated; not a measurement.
{"formula": "CsCe2CuTeSe3", "space_group": "Cmcm", "property": "magnetic ground state among collinear orders", "method": {"name": "r²SCAN+rVV10", "program": "dft", "known_error": "On compounds of Ce, Yb and the actinides in our tests, it told rightly whether a magnet has a net moment or is an antiferromagnet in 29 of 41, and gave moments to 30 of 43 that have no magnetic order. Its competing phases and elements may have used any of our builds. Put on one zero, their energies agreed within 0.13 meV per atom in nine of ten, but about one magnetic run in fifty ended in another state."}, "notes": ["The moments are spins alone, and a site's is that within a sphere whose radius is about 0.4 of its atom's shortest bond.", "The values with spin–orbit coupling rest on a further run, with no atom moved and the spins started along c. All the others leave it out. A small change in Ce's spin doesn't show that the coupling matters little.", "r²SCAN leaves the 4f electron of trivalent Ce at the Fermi level, which can make an insulator a metal. A partly filled 4f shell has several states in r²SCAN, and a calculation can end in one that is up to 0.1 eV per atom above the lowest.", "Beside the open 4f shell of trivalent Ce, Eu or Yb, the gap in r²SCAN+rVV10 usually opens at the 4f levels, and was 4 to 8 times too narrow in our tests on five oxides.", "The moment on Ce is the spin alone, without the orbital moment, which opposes the spin and is usually larger."], "caution": "Some of these results are doubtful; see the notes after them.", "values": {"magnetic_order": "antiferromagnetic", "kind_of_order_is_decided_in_this_method": true, "net_moment_μB_per_formula_unit": 0.0, "site_moments_μB": {"Ce": [1.02, -1.02]}, "with_spin_orbit": {"sizes_of_spin_moments_μB": {"Ce": 1.01}}, "without_it_on_the_same_k_points": {"sizes_of_spin_moments_μB": {"Ce": 1.02}}, "list_of_orders": [{"order": "the ground state's order (spins opposed in half of the Ce–Ce pairs at 4.36 Å, all at 4.78 Å, all at 5.50 Å and all at 6.47 Å)", "energy_meV_per_magnetic_atom": -1.6}, {"order": "spins opposed in 3/4 of the Ce–Ce pairs at 4.36 Å, none at 4.78 Å, all at 5.50 Å and all at 6.47 Å", "energy_meV_per_magnetic_atom": -1.5}, {"order": "spins opposed in none of the Ce–Ce pairs at 4.36 Å, all at 4.78 Å, all at 5.50 Å and all at 6.47 Å", "energy_meV_per_magnetic_atom": -1.3}, {"order": "spins opposed in 3/4 of the Ce–Ce pairs at 4.36 Å, all at 4.78 Å, all at 5.50 Å and none at 6.47 Å", "energy_meV_per_magnetic_atom": -1.2}, {"order": "parallel spins", "energy_meV_per_magnetic_atom": 0}]}, "structure": {"cell": {"a": 4.362, "b": 15.327, "c": 14.752}, "sites": [["Cs", "4c", 0, 0.0993, 0.25], ["Ce", "8f", 0, 0.3568, 0.0637], ["Cu", "4c", 0, 0.8307, 0.25], ["Te", "4a", 0, 0, 0], ["Se", "4c", 0, 0.4141, 0.25], ["Se", "8f", 0, 0.2623, 0.6136]], "relaxed_in": "r²SCAN+rVV10", "starting_structure": "a calculated one from the Open Quantum Materials Database"}, "ground_state": {"method": "r²SCAN+rVV10", "program": "dft", "energy_above_hull_meV_per_atom": 0}, "notes_on_the_results": {"notes": ["By their coarse meshes of k-points, the list's energies can be several meV off.", "Spins are opposed in half of the Ce–Ce pairs at 4.36 Å and in all at 4.78 Å. The spins form alternating (001) layers, 1.9 to 5.5 Å apart. The pairs that Te or Se bridges at over 140° are Ce–Se–Ce at 5.50 Å (145°), all opposed; and Ce–Te–Ce at 6.47 Å (180°), all opposed.", "This is the lowest state found from 15 collinear starts. The list's distances and energies, per Ce, are from rougher runs with fewer k-points, on the structure relaxed from parallel spins. With the full k-points, and relaxed only where that promised a gain, this state lies 1.6 meV per Ce below parallel spins. Relaxing this order promised next to no gain, so its structure is the one to which the parallel start relaxed. The list leaves out further states, from −1.1 up."]}}